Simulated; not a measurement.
{"material": "amorphous SiO₂/largely crystalline HfO₂ with an oxide layer of 75% Tc and 25% Na", "family": "dipole layers between amorphous silica and largely crystalline hafnia", "design": {"dopant": "Na", "codopant": "Tc", "share": 75}, "added_cations_1e14_per_cm2": {"Na": 1.81, "Tc": 5.44}, "method": "Learned potentials made this structure. NEP89 quenched the two films, and PET-MAD relaxed them, and then, with every mass set to 25 u, melted the middle of the stack at 5000 K, held it at 3200 K for 4.5 ps, cooled it to 1400 K in 9 ps and then to 100 K, and relaxed it. r²SCAN at 500 eV (PAW, Γ point, dipole correction) then relaxed it for up to 12 steps, towards 0.12 eV/Å. Atoms tagged 0 stayed where the potentials put them, and those tagged 2 moved as one body. The undoped stacks' and crystalline oxides' values were calculated beforehand in the DFT code, with the same PAW files. A threshold shift is the vacuum step of a blank, which is the same stack with a layer of HfO₂, less this stack's. In trials with Tc alone, no chain of bonds joined the silica to the hafnia in 8 of 11 cells. The shift of such a cell is that of two separate faces with the oxide between them, and not of a bonded gate stack.", "check_against_measurements": "This method missed its check: for six elements, differences between mean shifts were 0.32 V off, where 0.25 was allowed and predicting no change gives 0.44. That supports a large change's direction, and not its size. The other quantities are unchecked. No measured shift was compared for Na. No measured shift was compared for Tc.", "limits": "There is no silicon channel, gate metal or fixed charge, and the layer was put at the interface by hand. The potentials have no explicit long-range electrostatics. PET-MAD's energies favour large dipoles more than r²SCAN's do, so it probably exaggerates differences between layers. The slab's free faces can set its gap. The melt's height is fixed by an assumed volume for each oxide, which the added thickness mostly repeats.", "note": "This is one small glass. Its step scatters from glass to glass by 0.6 to 1.2 V, depending on the layer, so only the mean of many is a prediction. A state's shares are as the DFT code divides it among the atoms, and another division would give other shares.", "zero_of_the_shifts": "The blank only adds HfO₂ to HfO₂, which should shift nothing, yet its vacuum step lies 0.26 ± 0.05 V from that of the stack with no layer, for an unknown cause. So the zero of these shifts is unsure by about that much, and those from the blank were mostly more negative than the measured ones.", "r2SCAN": {"vacuum_step_hafnia_less_silica_eV": -0.74, "slab_gap_eV": 1.26, "highest_filled_state_shares": {"O": 0.94, "Si": 0.0, "Hf": 0.05, "Na": 0.0, "Tc": 0.01}, "lowest_empty_state_shares": {"O": 0.45, "Si": 0.0, "Hf": 0.03, "Na": 0.0, "Tc": 0.51}, "threshold_shift_V": -0.844, "largest_force_left_eV_per_angstrom": 1.365, "dopants": {"Na": {"effective_coordination_number": 4.21, "oxygen_bond_angstrom": 2.353, "share_of_its_oxygens_on_Si": 0.1, "share_of_its_oxygens_on_Hf": 0.3}, "Tc": {"effective_coordination_number": 4.04, "oxygen_bond_angstrom": 1.737, "share_of_its_oxygens_on_Si": 0.0, "share_of_its_oxygens_on_Hf": 0.48}}, "Si_O_Si_bridges": 48, "oxygens_on_one_Si": 0, "O_O_bonds": 0}, "structure_from_the_learned_potentials": {"cell_angstrom": [10.5, 10.5, 31.0], "elements": "O O Si O O O O Si O O O Si O O O Si O Si Si O O O O O O O Si O Si Si O O O Si O O Si O Si O Si O O O O Si O O Si O Si O O O O Si O O Si O O Si Si O O Si Si O Si Si O O O Hf O Hf O Hf Hf Hf Hf Hf O O O O O Hf O O O O O O O Hf O Hf O Hf O Hf O O Hf O Hf O Hf O O O Hf O O O O Hf O O O O O Hf O Hf Hf O O O Hf O Hf O O O O Hf O Hf O O O O O O O O O O O O O Na Tc Tc O Tc O O O O O O O Tc O O O O Tc O Tc Na", "tags": "011101100111100111110100110110010101000001100110000011000111101100001101111222121222221211121211222122211122121111222122121211211211111122222121111111111111111111111111111111", "positions_angstrom": [[8.967, 6.445, 8.101], [9.963, 10.337, 12.567], [1.34, 3.377, 11.847], [5.04, 6.748, 9.676], [9.405, 0.626, 7.988], [8.641, 6.17, 12.362], [9.205, 4.831, 10.19], [9.169, 3.607, 6.232], [5.308, 5.463, 5.274], [5.533, 3.047, 12.813], [7.889, 8.828, 12.482], [7.661, 7.367, 11.825], [3.747, 7.896, 11.63], [7.286, 8.563, 7.865], [1.901, 3.538, 7.514], [0.769, 0.328, 11.753], [0.461, 0.308, 10.148], [2.029, 4.35, 8.903], [9.628, 10.331, 9.37], [2.902, 9.462, 9.635], [4.008, 9.13, 7.354], [3.611, 4.713, 9.037], [6.119, 5.39, 7.706], [0.86, 5.498, 8.775], [4.567, 10.487, 11.347], [7.542, 1.027, 12.741], [3.455, 10.267, 8.35], [6.388, 1.893, 10.633], [3.336, 9.406, 11.199], [6.698, 5.622, 6.154], [3.082, 10.198, 5.192], [1.001, 1.854, 12.181], [2.336, 0.606, 7.526], [8.412, 10.307, 12.085], [7.866, 4.524, 5.807], [9.436, 1.871, 17.652], [9.377, 0.523, 6.361], [7.292, 7.122, 5.799], [1.704, 3.716, 5.912], [3.676, 7.601, 5.059], [1.979, 0.696, 5.931], [2.055, 9.898, 12.06], [6.139, 6.951, 12.12], [3.804, 6.419, 7.238], [4.608, 0.813, 8.872], [4.187, 3.631, 12.056], [8.414, 10.494, 10.452], [8.884, 2.026, 5.908], [8.414, 7.812, 8.776], [9.402, 3.874, 7.818], [4.685, 5.792, 8.43], [0.396, 0.261, 5.783], [2.691, 3.658, 12.775], [1.591, 3.576, 10.262], [2.661, 4.949, 5.349], [9.754, 5.168, 8.722], [0.123, 4.007, 5.55], [8.03, 3.55, 12.122], [6.894, 2.394, 12.114], [4.354, 5.186, 11.661], [7.816, 7.48, 10.224], [7.172, 8.71, 6.231], [9.112, 4.72, 11.789], [3.956, 2.549, 10.847], [8.358, 9.813, 5.862], [4.127, 9.036, 5.738], [3.829, 6.07, 5.656], [2.122, 2.226, 5.355], [4.794, 6.696, 11.287], [4.896, 1.293, 10.399], [5.762, 9.239, 5.565], [9.713, 8.764, 8.962], [0.92, 10.231, 19.738], [7.413, 2.944, 20.737], [1.163, 3.38, 19.415], [3.85, 9.377, 24.407], [0.348, 5.496, 25.887], [2.097, 1.541, 25.51], [1.326, 5.258, 18.526], [7.345, 4.133, 24.417], [5.475, 5.563, 21.829], [2.098, 6.793, 25.515], [9.088, 5.543, 23.935], [7.35, 7.941, 25.941], [9.086, 0.293, 23.923], [0.348, 7.939, 25.937], [7.875, 9.358, 17.207], [0.348, 4.13, 24.412], [8.922, 7.626, 15.304], [0.105, 6.984, 21.735], [7.296, 9.485, 22.305], [5.601, 8.263, 24.126], [5.078, 4.572, 17.655], [2.097, 5.542, 23.931], [0.799, 7.141, 18.744], [0.278, 1.595, 19.315], [7.345, 2.688, 25.939], [7.347, 9.379, 24.407], [9.094, 3.017, 24.123], [9.281, 5.482, 21.807], [9.097, 8.263, 24.123], [0.347, 9.378, 24.408], [7.342, 0.246, 25.881], [0.43, 4.352, 22.274], [0.226, 8.321, 20.165], [0.19, 9.768, 22.297], [9.093, 1.542, 25.509], [5.596, 3.016, 24.125], [2.114, 10.443, 21.699], [5.599, 5.545, 23.933], [7.214, 3.268, 18.579], [7.266, 6.996, 22.175], [8.258, 5.09, 18.445], [8.06, 4.141, 16.308], [3.849, 0.243, 25.88], [2.099, 3.014, 24.12], [0.348, 2.686, 25.932], [8.877, 0.207, 21.835], [5.595, 0.294, 23.921], [3.848, 7.938, 25.937], [2.067, 8.401, 21.067], [2.098, 8.263, 24.123], [8.954, 4.263, 20.226], [5.599, 6.792, 25.519], [5.846, 1.73, 20.077], [2.323, 3.293, 21.194], [5.596, 1.539, 25.51], [7.253, 1.519, 22.183], [8.546, 6.764, 19.951], [0.34, 0.246, 25.88], [5.432, 0.483, 21.708], [8.776, 9.181, 20.357], [2.246, 6.586, 21.976], [5.86, 4.353, 20.273], [1.014, 1.721, 21.316], [7.4, 4.377, 22.304], [7.344, 5.496, 25.897], [9.096, 6.794, 25.519], [3.844, 2.686, 25.939], [3.848, 4.13, 24.414], [2.095, 0.291, 23.927], [4.15, 6.963, 22.012], [3.848, 5.496, 25.889], [3.94, 9.699, 22.325], [1.584, 1.39, 17.636], [7.332, 6.587, 17.401], [0.103, 4.32, 12.343], [8.955, 1.493, 20.261], [6.024, 7.055, 19.974], [4.646, 5.456, 15.014], [5.083, 1.904, 17.53], [4.35, 7.174, 17.211], [3.662, 3.196, 19.475], [6.874, 0.471, 18.362], [5.184, 3.196, 18.63], [8.779, 2.575, 16.176], [10.045, 4.902, 17.788], [1.994, 0.112, 16.462], [3.538, 1.518, 21.503], [2.392, 5.079, 16.805], [2.253, 5.384, 20.406], [6.139, 9.509, 20.262], [2.298, 0.907, 14.972], [3.834, 4.299, 22.296], [2.68, 7.333, 15.071], [3.571, 6.277, 16.028], [10.043, 2.656, 15.036], [3.366, 9.768, 16.958], [0.693, 9.549, 16.311], [6.247, 8.176, 15.278], [7.588, 7.949, 16.272], [7.596, 1.52, 15.616], [7.205, 8.058, 20.736], [1.877, 3.18, 15.047]]}, "structure_after_r2SCAN": {"cell_angstrom": [10.5, 10.5, 31.0], "elements": "O O Si O O O O Si O O O Si O O O Si O Si Si O O O O O O O Si O Si Si O O O Si O O Si O Si O Si O O O O Si O O Si O Si O O O O Si O O Si O O Si Si O O Si Si O Si Si O O O Hf O Hf O Hf Hf Hf Hf Hf O O O O O Hf O O O O O O O Hf O Hf O Hf O Hf O O Hf O Hf O Hf O O O Hf O O O O Hf O O O O O Hf O Hf Hf O O O Hf O Hf O O O O Hf O Hf O O O O O O O O O O O O O Na Tc Tc O Tc O O O O O O O Tc O O O O Tc O Tc Na", "tags": "011101100111100111110100110110010101000001100110000011000111101100001101111222121222221211121211222122211122121111222122121211211211111122222121111111111111111111111111111111", "positions_angstrom": [[8.967, 6.445, 8.101], [9.976, 10.375, 12.564], [1.365, 3.386, 11.872], [5.036, 6.765, 9.664], [9.405, 0.626, 7.988], [8.635, 6.153, 12.364], [9.216, 4.83, 10.191], [9.169, 3.607, 6.232], [5.308, 5.463, 5.274], [5.543, 3.037, 12.783], [7.939, 8.827, 12.451], [7.676, 7.364, 11.823], [3.75, 7.904, 11.627], [7.286, 8.563, 7.865], [1.901, 3.538, 7.514], [0.786, 0.335, 11.744], [0.476, 0.311, 10.142], [2.029, 4.35, 8.908], [9.639, 10.336, 9.369], [2.908, 9.47, 9.639], [4.008, 9.13, 7.354], [3.613, 4.714, 9.033], [6.119, 5.39, 7.706], [0.86, 5.498, 8.775], [4.572, 10.5, 11.35], [7.525, 1.012, 12.743], [3.455, 10.267, 8.35], [6.407, 1.886, 10.612], [3.345, 9.415, 11.202], [6.698, 5.622, 6.154], [3.082, 10.198, 5.192], [1.058, 1.851, 12.181], [2.336, 0.606, 7.526], [8.429, 10.318, 12.08], [7.866, 4.524, 5.807], [10.084, 1.478, 17.818], [9.377, 0.523, 6.361], [7.292, 7.122, 5.799], [1.704, 3.716, 5.912], [3.676, 7.601, 5.059], [1.979, 0.696, 5.931], [2.065, 9.899, 12.069], [6.142, 6.984, 12.11], [3.804, 6.419, 7.238], [4.608, 0.813, 8.872], [4.218, 3.641, 12.008], [8.43, 10.519, 10.45], [8.884, 2.026, 5.908], [8.414, 7.812, 8.776], [9.402, 3.874, 7.818], [4.685, 5.792, 8.43], [0.396, 0.261, 5.783], [2.745, 3.655, 12.762], [1.607, 3.592, 10.281], [2.661, 4.949, 5.349], [9.754, 5.168, 8.722], [0.123, 4.007, 5.55], [8.049, 3.526, 12.095], [6.907, 2.381, 12.095], [4.384, 5.197, 11.639], [7.816, 7.467, 10.219], [7.172, 8.71, 6.231], [9.125, 4.71, 11.789], [3.983, 2.565, 10.802], [8.358, 9.813, 5.862], [4.127, 9.036, 5.738], [3.829, 6.07, 5.656], [2.122, 2.226, 5.355], [4.804, 6.715, 11.274], [4.912, 1.292, 10.389], [5.762, 9.239, 5.565], [9.71, 8.767, 8.969], [1.562, 9.927, 19.937], [7.906, 2.594, 20.856], [1.627, 3.09, 19.639], [4.352, 8.956, 24.617], [0.85, 5.075, 26.097], [2.599, 1.119, 25.72], [1.757, 4.988, 18.798], [7.847, 3.712, 24.627], [5.976, 5.171, 22.033], [2.6, 6.372, 25.725], [9.59, 5.122, 24.145], [7.852, 7.52, 26.151], [9.587, -0.129, 24.134], [0.849, 7.518, 26.147], [7.983, 8.972, 17.248], [0.849, 3.709, 24.622], [9.669, 7.709, 15.385], [0.449, 6.588, 21.777], [7.722, 9.074, 22.461], [6.102, 7.842, 24.336], [5.677, 4.284, 17.875], [2.598, 5.121, 24.141], [1.156, 6.841, 18.971], [0.842, 1.274, 19.559], [7.847, 2.267, 26.149], [7.849, 8.958, 24.617], [9.596, 2.596, 24.333], [9.788, 5.034, 22.086], [9.598, 7.842, 24.333], [0.848, 8.957, 24.618], [7.844, -0.175, 26.091], [0.923, 3.953, 22.494], [0.768, 8.095, 20.403], [0.707, 9.422, 22.487], [9.595, 1.121, 25.719], [6.098, 2.595, 24.335], [2.663, 10.1, 21.928], [6.101, 5.124, 24.143], [7.723, 2.96, 18.718], [7.98, 6.544, 22.144], [8.693, 4.72, 18.362], [8.725, 3.526, 16.358], [4.351, -0.178, 26.09], [2.601, 2.592, 24.33], [0.85, 2.265, 26.142], [9.349, -0.168, 22.032], [6.096, -0.128, 24.131], [4.35, 7.516, 26.147], [2.565, 8.028, 21.343], [2.6, 7.842, 24.333], [9.268, 4.247, 20.323], [6.101, 6.371, 25.73], [6.375, 1.363, 20.181], [2.953, 2.922, 21.331], [6.097, 1.118, 25.72], [7.722, 1.142, 22.326], [8.488, 6.782, 19.532], [0.841, -0.176, 26.09], [5.968, 0.096, 21.874], [9.353, 8.85, 20.618], [2.69, 6.221, 22.225], [6.308, 3.957, 20.487], [1.644, 1.393, 21.52], [7.888, 3.938, 22.516], [7.846, 5.075, 26.107], [9.598, 6.372, 25.729], [4.346, 2.264, 26.149], [4.35, 3.708, 24.624], [2.596, -0.131, 24.137], [4.567, 6.492, 22.448], [4.349, 5.074, 26.099], [4.48, 9.31, 22.519], [2.254, 1.132, 17.893], [7.989, 6.11, 17.025], [0.107, 4.303, 12.353], [9.574, 1.273, 20.565], [6.092, 6.748, 20.48], [4.738, 4.864, 15.032], [5.584, 1.611, 17.611], [5.208, 6.898, 16.975], [4.158, 2.814, 19.584], [6.284, -0.52, 18.242], [5.712, 2.845, 18.773], [9.726, 2.14, 16.235], [10.539, 4.547, 17.922], [2.863, -0.026, 16.742], [4.132, 1.139, 21.683], [2.954, 4.99, 17.184], [2.784, 5.059, 20.627], [6.666, 9.191, 20.318], [3.518, 0.852, 15.42], [4.37, 3.854, 22.505], [3.108, 7.049, 15.233], [4.052, 5.988, 16.128], [11.148, 2.5, 15.414], [4.063, 9.52, 17.514], [1.628, 9.473, 16.208], [6.947, 7.768, 14.964], [8.154, 7.652, 16.138], [8.912, 0.999, 15.364], [7.58, 7.667, 20.757], [2.921, 3.046, 15.088]]}, "run_times": ["melt and quench of 2 cells with the learned potential PET-MAD, 64 runs (174 atoms): 2,402 to 5,936 s each on 4 vCPUs (AMD EPYC, Intel Xeon).", "r²SCAN relaxation, 128 runs (174 atoms): 200 to 1,229 s each on 16 vCPUs (AMD EPYC, Intel Xeon).", "HSE06 single point, 3 runs (174 atoms): 1,116 to 1,695 s each on 16 vCPUs (Intel Xeon)."]}